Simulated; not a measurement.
{"formula": "K3V5O14", "space_group": "P31m", "property": "phonon spectrum", "method": {"name": "harmonic phonons by finite displacements in r²SCAN", "program": "The DFT code for the forces and phonopy 4.13 for the interpolation, with our own scripts for the force constants and sums", "known_error": "In our tests of r²SCAN on insulators without moments, the highest optical frequency at Γ, without any longitudinal shift, was typically 1.3% from the measured one (91 crystals) and the entropy at 298 K 1.2% (62), with nine in ten within about 6 and 4%, but one soft polar mode was 30% too low."}, "notes": ["The force constants are from frozen waves at 4 distinct wavevectors, on a superlattice that is at least 10 Å across.", "The LO–TO splitting is from Born charges and ε∞ found by perturbation theory with r²SCAN.", "The optical frequencies at Γ are without the shift of the longitudinal modes.", "The sums over the modes are given whether or not the crystal survives to each temperature, and leave out anharmonicity and thermal expansion.", "An instability between the calculated wavevectors could be missed, as could a weak one to a uniform strain.", "The Debye temperature is that of a Debye spectrum with the same mean frequency, and can lie far from the usual one, which rests on the sound waves.", "Wavevectors q are in the reciprocal axes of the conventional cell.", "The remaining notes are on the crystal's structure and ground state.", "In our tests on thirteen oxides of pentavalent V, the gap in r²SCAN was from 13% narrower than the measured one to 30% wider, and more often wider."], "caution": "Some of these results are doubtful; see the notes after them.", "structure": {"cell": {"a": 8.645, "c": 5.063}, "sites": [["K", "3c", 0.3909, 0, 0], ["V", "2b", "1/3", "2/3", 0.4677], ["V", "3c", 0.7712, 0, 0.4791], ["O", "2b", "1/3", "2/3", 0.7893], ["O", "3c", 0.1685, 0, 0.4097], ["O", "3c", 0.7512, 0, 0.7929], ["O", "6d", 0.1684, 0.7071, 0.3498]], "relaxed_in": "r²SCAN", "starting_structure": "a measured one from the Crystallography Open Database"}, "values": {"has_imaginary_modes": false, "highest_frequency_cm-1": 1058, "optical_frequencies_at_gamma_cm-1": [66, 67, 67, 73, 86, 89, 89, 106, 106, 107, 117, 117, 128, 130, 132, 132, 143, 143, 158, 167, 167, 213, 220, 220, 244, 244, 283, 303, 303, 305, 305, 311, 351, 351, 353, 353, 370, 370, 372, 390, 390, 434, 436, 436, 437, 480, 480, 495, 523, 527, 662, 662, 721, 721, 852, 895, 920, 920, 960, 961, 1000, 1000, 1012], "highest_longitudinal_frequency_at_gamma_cm-1": 1056, "frequencies_at_zone_boundary_cm-1": {"L": [37, 56, 59, 61, 67, 75, 76, 79, 82, 90, 103, 104, 108, 110, 111, 117, 118, 126, 128, 134, 137, 153, 179, 186, 188, 205, 214, 230, 269, 278, 291, 298, 298, 326, 327, 337, 350, 363, 364, 366, 367, 380, 391, 410, 416, 423, 426, 434, 477, 503, 512, 521, 534, 677, 682, 713, 816, 818, 868, 890, 897, 982, 984, 1020, 1029, 1043], "A": [44, 44, 44, 51, 71, 71, 74, 80, 80, 91, 97, 97, 100, 103, 103, 114, 114, 134, 137, 137, 145, 161, 161, 164, 199, 218, 218, 242, 242, 283, 301, 301, 305, 305, 307, 353, 353, 364, 364, 374, 374, 374, 388, 388, 413, 433, 433, 433, 475, 475, 503, 520, 522, 665, 665, 718, 718, 836, 882, 896, 896, 981, 984, 1018, 1018, 1058], "M": [46, 47, 55, 62, 69, 72, 81, 84, 87, 95, 103, 108, 117, 118, 122, 122, 125, 131, 140, 145, 147, 158, 183, 191, 193, 206, 218, 232, 270, 282, 291, 298, 298, 324, 326, 338, 345, 353, 354, 366, 367, 380, 392, 412, 421, 429, 438, 462, 496, 498, 524, 532, 543, 675, 683, 715, 853, 875, 909, 919, 930, 960, 960, 1001, 1002, 1011]}, "dispersion_cm-1": {"(ζ, 0, 0)": {"ζ = 0": [0, 0, 0, 66, 67, 68, 73, 86, 89, 90, 106, 107, 107, 117, 117, 128, 130, 132, 134, 143, 147, 158, 167, 170, 213, 220, 242, 244, 249, 283, 303, 303, 305, 311, 330, 351, 353, 353, 358, 370, 372, 383, 390, 411, 434, 436, 437, 468, 480, 495, 503, 523, 527, 662, 697, 721, 852, 895, 897, 920, 928, 959, 961, 1000, 1001, 1012], "ζ = 1/4*": [24, 35, 57, 67, 69, 72, 79, 82, 91, 96, 102, 107, 113, 117, 120, 122, 126, 128, 135, 143, 145, 147, 167, 191, 205, 216, 226, 236, 256, 282, 293, 301, 311, 318, 338, 340, 352, 355, 359, 360, 374, 377, 393, 406, 429, 434, 435, 466, 492, 496, 511, 529, 535, 665, 693, 718, 851, 884, 905, 920, 929, 960, 961, 1000, 1002, 1012], "ζ = 1/2": [46, 47, 55, 62, 69, 72, 81, 84, 87, 95, 103, 108, 117, 118, 122, 122, 125, 131, 140, 145, 147, 158, 183, 191, 193, 206, 218, 232, 270, 282, 291, 298, 298, 324, 326, 338, 345, 353, 354, 366, 367, 380, 392, 412, 421, 429, 438, 462, 496, 498, 524, 532, 543, 675, 683, 715, 853, 875, 909, 919, 930, 960, 960, 1001, 1002, 1011]}, "(ζ, ζ, 0)": {"ζ = 0": [0, 0, 0, 66, 67, 68, 73, 86, 89, 90, 106, 107, 107, 117, 117, 128, 130, 132, 134, 143, 147, 158, 167, 170, 213, 220, 242, 244, 249, 283, 303, 303, 305, 311, 330, 351, 353, 353, 358, 370, 372, 383, 390, 411, 434, 436, 437, 468, 480, 495, 503, 523, 527, 662, 697, 721, 852, 895, 897, 920, 928, 959, 961, 1000, 1001, 1012], "ζ = 1/3*": [52, 55, 55, 56, 65, 65, 80, 80, 84, 100, 112, 112, 116, 117, 117, 124, 124, 130, 144, 145, 145, 172, 181, 181, 204, 204, 211, 260, 260, 289, 293, 293, 297, 320, 320, 331, 347, 347, 354, 365, 365, 380, 384, 423, 423, 426, 444, 444, 498, 518, 524, 524, 547, 683, 683, 706, 862, 862, 918, 918, 927, 960, 960, 1002, 1002, 1010], "ζ = 1/2": [46, 47, 55, 62, 69, 72, 81, 84, 87, 95, 103, 108, 117, 118, 122, 122, 125, 131, 140, 145, 147, 158, 183, 191, 193, 206, 218, 232, 270, 282, 291, 298, 298, 324, 326, 338, 345, 353, 354, 366, 367, 380, 392, 412, 421, 429, 438, 462, 496, 498, 524, 532, 543, 675, 683, 715, 853, 875, 909, 919, 930, 960, 960, 1001, 1002, 1011]}, "(0, 0, ζ)": {"ζ = 0": [0, 0, 0, 66, 67, 67, 76, 86, 89, 89, 106, 106, 107, 117, 117, 130, 132, 132, 143, 143, 158, 160, 167, 167, 214, 220, 220, 244, 244, 283, 303, 303, 305, 305, 311, 351, 351, 353, 353, 370, 370, 372, 390, 390, 436, 436, 436, 437, 480, 480, 507, 523, 528, 662, 662, 721, 721, 852, 896, 920, 920, 959, 968, 1000, 1000, 1056], "ζ = 1/4*": [32, 32, 41, 57, 66, 69, 69, 85, 85, 90, 102, 102, 103, 109, 109, 123, 123, 133, 139, 139, 153, 161, 165, 165, 207, 219, 219, 243, 243, 283, 302, 302, 305, 305, 309, 352, 352, 359, 359, 371, 371, 372, 389, 389, 425, 435, 435, 435, 477, 477, 506, 523, 524, 663, 663, 719, 719, 843, 888, 907, 907, 971, 977, 1010, 1010, 1057], "ζ = 1/2": [44, 44, 44, 51, 71, 71, 74, 80, 80, 91, 97, 97, 100, 103, 103, 114, 114, 134, 137, 137, 145, 161, 161, 164, 199, 218, 218, 242, 242, 283, 301, 301, 305, 305, 307, 353, 353, 364, 364, 374, 374, 374, 388, 388, 413, 433, 433, 433, 475, 475, 503, 520, 522, 665, 665, 718, 718, 836, 882, 896, 896, 981, 984, 1018, 1018, 1058]}}, "density_of_states": {"bin_width_cm-1": 100, "percent_of_modes": [16, 22, 10, 17, 10, 5, 3, 2, 5, 5, 5]}, "mean_frequency_cm-1": 371, "mean_frequency_by_element_cm-1": {"K": 103, "V": 384, "O": 424}, "debye_temperature_of_the_mean_frequency_K": 712, "widest_gap_cm-1": 115, "branch_groups": [{"branches": 29, "range_cm-1": [0, 270], "kinetic_energy_percent": {"O": 48, "K": 31, "V": 21}}, {"branches": 19, "range_cm-1": [278, 468], "kinetic_energy_percent": {"O": 79, "V": 21}}, {"branches": 5, "range_cm-1": [475, 547], "kinetic_energy_percent": {"O": 62, "V": 38}}, {"branches": 2, "range_cm-1": [662, 697], "kinetic_energy_percent": {"O": 72, "V": 28}}, {"branches": 6, "range_cm-1": [705, 930], "kinetic_energy_percent": {"O": 78, "V": 22}}, {"branches": 2, "range_cm-1": [959, 984], "kinetic_energy_percent": {"O": 79, "V": 21}}, {"branches": 3, "range_cm-1": [1000, 1058], "kinetic_energy_percent": {"O": 76, "V": 24}}], "zero_point_energy_meV_per_atom": 69.0, "vibrational_free_energy_meV_per_atom": {"50 K": 69, "100 K": 66, "200 K": 53, "298 K": 33, "600 K": -64, "1000 K": -247}, "vibrational_entropy_J_per_K_mol_atoms": {"50 K": 2.8, "100 K": 7.7, "200 K": 16.3, "298 K": 23.1, "600 K": 37.8, "1000 K": 49.7}, "isochoric_heat_capacity_J_per_K_mol_atoms": {"50 K": 4.8, "100 K": 9.5, "200 K": 15.4, "298 K": 18.7, "600 K": 22.7, "1000 K": 24.0}, "isochoric_specific_heat_at_298_K_J_per_g_K": 0.69, "mean_on_site_force_constant_N_per_m": {"K": 28, "V": 690, "O": 249}, "rms_displacement_along_one_axis_at_298_K_Å": null, "rms_displacement_along_one_axis_at_0_K_Å": null, "rms_displacement_by_axis_at_298_K_Å": null}, "ground_state": {"method": "r²SCAN", "program": "dft", "energy_above_hull_meV_per_atom": 0, "magnetic_order": "none"}, "notes_on_the_results": {"notes": ["No mode is imaginary at the wavevectors that were calculated. Between them the interpolation dips to 23i cm⁻¹ in a few modes, which is probably its own error. Calculated directly at q = (1/5, 0, 1/5), where it gave 22i, the lowest mode is 33 cm⁻¹.", "The zone's boundary is listed only where a wave doubles the cell. The softest mode there has 48% of its kinetic energy on O, 36% on V and 16% on K. O moves furthest.", "The displacements are unsettled and may be far off, and the sums at 50 to 200 K are less sure than the rest, since they rest on the longest waves, which the interpolation makes too soft.", "The dispersion's lines are in the reciprocal axes of the conventional cell, and run from Γ up to the wave that doubles the primitive cell. A point with * is interpolated, which is least sure for the lowest branches, and can make a real mode imaginary. At ζ = 0 the longitudinal modes have their shift for that direction. Here the interpolation may well make the lowest modes too soft."]}, "run_times": {"this_property": ["r²SCAN single point, 2 runs (22 atoms): 32 s (96 k-points) and 69 s (90 k-points) on 4 vCPUs (AMD EPYC).", "r²SCAN single point, 175 runs: from 13 s (22 atoms, 96 k-points) to 2.1 min (110 atoms, 18 k-points) on 16 vCPUs, summing to 2.6 h.", "r²SCAN DFPT permittivity and Born charges with their ground state (22 atoms, 48 k-points, further k-points of its own for the field's response): 20 s on 16 vCPUs (AMD EPYC).", "phonopy, phonon spectrum and thermal properties from given force constants (22 atoms): 8 s on 4 vCPUs (AMD EPYC).", "phonopy, phonon density of states from given force constants (22 atoms): 4 s on 4 vCPUs (AMD EPYC).", "phonopy, phonon dispersion from given force constants (22 atoms): 2 s on 4 vCPUs (AMD EPYC).", "Together these used 42 vCPU-hours."]}}